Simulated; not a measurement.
{"formula": "Ba3AlP3", "space_group": "Cmce", "property": "effective masses", "method": {"name": "r²SCAN+rVV10 without spin–orbit coupling or phonons, as the bare bands' conductivity masses, averaged over each edge's carriers at 300 K", "program": "The DFT code and BoltzTraP2 26.3.1", "known_error": "In our tests against HSE06 with spin–orbit coupling, r²SCAN's mean masses were 8% off for the electrons of 12 semiconductors and 13% off for the holes of nine, which were mostly too light."}, "notes": ["A carrier's mass is the harmonic mean over directions.", "The distance to the next band is the least at one k-point, among the states within 0.1 eV of the edge.", "Spin–orbit coupling splits a degenerate valence top, and can make the holes' density-of-states mass lighter.", "Coordinates of k are in the reciprocal axes of the conventional cell."], "caution": "The crystal's structure or ground state is in some doubt; see the notes after the results.", "structure": {"cell": {"a": 19.324, "b": 6.753, "c": 12.98}, "sites": [["Ba", "8f", 0, 0.1619, 0.1561], ["Ba", "16g", 0.1759, 0.1831, 0.8699], ["Al", "8d", 0.4183, 0, 0], ["P", "8f", 0, 0.2032, 0.4081], ["P", "16g", 0.155, 0.1849, 0.6172]], "relaxed_in": "r²SCAN+rVV10", "starting_structure": "a measured one from the Crystallography Open Database"}, "values": {"electron_mass_mₑ": 0.76, "electron_masses_by_direction_mₑ": {"along c": 0.48, "along a": 1.1, "along b": 1.1}, "electron_density_of_states_mass_mₑ": 0.81, "effective_density_of_conduction_states_at_300_K_per_cm3": 1.8e+19, "conduction_bottom_at": "Γ", "distance_to_the_next_conduction_band_eV": 0.33, "hole_mass_mₑ": 1.0, "hole_masses_by_direction_mₑ": {"along b": 0.63, "along c": 0.88, "along a": 4.2}, "hole_density_of_states_mass_mₑ": 2.1, "effective_density_of_valence_states_at_300_K_per_cm3": 7.7e+19, "valence_top_at": "zone-boundary point k = (1, 0, 0)", "distance_to_the_next_valence_band_eV": 0.0}, "ground_state": {"method": "r²SCAN+rVV10", "program": "dft", "energy_above_hull_meV_per_atom": 0, "magnetic_order": "none"}, "notes_on_the_results": {"notes": ["Two bands meet at the valence top.", "The remaining notes are on the crystal's structure and ground state.", "At its size, the gap in r²SCAN+rVV10 is typically 20 to 40% too narrow, by our tests, and can be under half the real one."]}, "run_times": {"this_property": ["r²SCAN+rVV10 single point with band energies, 6 runs (28 atoms, 45 k-points): from 16 s (bands at 18 k-points) to 64 s (bands at 224 k-points) on 16 vCPUs, summing to 4.3 min.", "BoltzTraP2, band interpolation and Boltzmann transport (28 atoms, 11 bands, 337 irreducible k-points): 10 s on 4 vCPUs (AMD EPYC).", "Together these used 69 vCPU-minutes."]}}